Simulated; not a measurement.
{"formula": "K2Ag4S3", "space_group": "C2/m", "property": "point defect", "of": {"defect": "interstitial H"}, "method": {"name": "DD-RSH-CAM supercell at one k-point, with the atoms held where r²SCAN left them after a search in PBEsol, and corrected for its size", "program": "VASP 6.6.1, with our DFT code for the band gap and the permittivities, our DFT code for the step to the valence-band top, and pydefect 0.10.1 for the correction", "known_error": "Hydrogen's levels were 0.13 eV from measured ones on average in eight semiconductors. Any check of this hybrid's levels against measurement, here or in the notes, used r²SCAN's step from the supercell's highest filled level to the valence-band top. None was repeated with the hybrid's own step, which is used here. That step is calculated in our DFT code, and is taken to be the same in VASP."}, "notes": ["Only its likeliest places were calculated, so a lower one may have been missed. Only the nearest neighbours are listed, so longer bonds may be left out.", "The remaining notes are on the crystal's structure and ground state.", "r²SCAN puts Cu's and Ag's filled d levels too high, so such a compound's gap is typically 0.6 to 1.1 eV too narrow, and can close."], "caution": "Some of these results are doubtful; see the notes after them.", "values": {"host_band_gap_eV": 1.28, "stable_charges": [1, -1], "transition_levels": [{"charges": "+1/-1", "above_valence_band_eV": 1.15, "below_conduction_band_eV": 0.14}]}, "structure": {"cell": {"a": 17.573, "b": 4.265, "c": 11.586, "beta": 108.25}, "sites": [["K", "4i", 0.1679, 0, 0.3404], ["K", "4i", 0.3134, 0, 0.1587], ["Ag", "4i", 0.092, 0, 0.0111], ["Ag", "4i", 0.0888, 0, 0.5848], ["Ag", "4i", 0.4777, 0, 0.8677], ["Ag", "4i", 0.4868, 0, 0.6223], ["S", "4i", 0.0332, 0, 0.7753], ["S", "4i", 0.3378, 0, 0.886], ["S", "4i", 0.354, 0, 0.4595]], "relaxed_in": "r²SCAN", "starting_structure": "a measured one from the Crystallography Open Database"}, "ground_state": {"method": "r²SCAN", "program": "our DFT code", "energy_above_hull_meV_per_atom": 0, "magnetic_order": "none"}, "notes_on_the_results": {"notes": ["Those differ slightly, which adds to the error of any difference between the runs, and can by itself fail a check.", "Charges from +1 to −1 were calculated, in a supercell of 54 atoms whose images lie 10.9 Å apart. There, at one mean-value k-point, away from Γ, VASP relaxed twelve defect structures with PBEsol, and then, with r²SCAN, the best at each charge that the defect held. A relaxation stops, often at its first step in the second functional, once it is predicted to gain under 4 meV more in the first or 8 meV in the second, and that gain is counted. One that runs out of steps may have up to 50 meV left. The size correction (after Kumagai and Oba) uses a static permittivity of 8 to 22 by axis, from our DFT code's perturbation theory with r²SCAN. That functional gives this crystal a direct gap of only 0.38 eV, so the permittivity is a rough one, from a coarse k-mesh that avoids the points of high symmetry.", "VASP then ran DD-RSH-CAM on three of the defect's structures and on the perfect cell, with the atoms held. Those are the states that were stable in r²SCAN or might become so, and the hybrid hasn't tested any other charge. The valence-band top is the perfect cell's highest level, moved by DD-RSH-CAM's own step from its k-point to the true top, and the gap of 1.3 eV is DD-RSH-CAM's by our DFT code. The step from the perfect cell's highest filled level to the valence-band top is 0.17 eV, by two DD-RSH-CAM runs in our DFT code on r²SCAN's structures: the perfect supercell at its one k-point, and the crystal's own cell on a k-mesh. Having only one k-point shifts that level, usually downwards through the exact exchange, and counting the step from it cancels that error. DD-RSH-CAM's share of exact exchange falls from 100% at short range to 15% at long range, which is the inverse of the crystal's electronic permittivity, and is half way between at 0.4 Å.", "As the Fermi level rises through the gap, the defect's charge goes from +1 to −1. (+1/−1) lies 1.15 eV above the valence-band top and 0.14 eV below the conduction-band bottom. It takes more than one electron at once (negative U), and there the charge 0 lies 0.11 eV higher by a hydrogen-like estimate.", "Counting from the valence-band top, the study from r²SCAN's energies, in HSE06's gap of 0.9 eV, has (+1/−1) at 0.77 eV. That puts (+1/−1) 0.10 eV below HSE06's conduction-band bottom.", "At a charge of +1, it has 1 S at 1.37 Å. At a charge of −1, it has 4 Ag at 1.85 to 1.97 Å."]}, "run_times": {"this_property": ["Our DFT code, r²SCAN DFPT permittivity and Born charges with their ground state (18 atoms, 120 k-points, further k-points of its own for the field's response): 4.6 min on 16 vCPUs (Intel Xeon).", "Our DFT code, RPA@r²SCAN dielectric matrix at one q-point with its ground state (18 atoms, 3 k-points, 1,720 empty bands, 150 eV screening cutoff): 27 s on 16 vCPUs (AMD EPYC).", "Our DFT code, DD-RSH-CAM single point (18 atoms, 60 k-points): 2.8 min on 32 vCPUs (Intel Xeon).", "Our DFT code, r²SCAN single point (18 atoms, 36 k-points): 22 s on 4 vCPUs (Intel Xeon).", "Our DFT code, HSE06 single point, 2 runs (18 atoms, 60 k-points): 3.1 to 3.4 min each on 32 vCPUs (Intel Xeon).", "Our DFT code, r²SCAN single point with band energies (18 atoms, 60 k-points, bands at 4 k-points): 51 s on 4 vCPUs (Intel Xeon).", "Our DFT code, r²SCAN DFPT permittivity and Born charges with their ground state (18 atoms, 25 k-points): 9.2 min on 16 vCPUs (Intel Xeon).", "Our DFT code, r²SCAN DFPT Γ-point phonons with their ground state (18 atoms, 25 k-points): 14 min on 16 vCPUs (AMD EPYC).", "pydefect, finite-size charge corrections, 14 runs: 2 to 4 s each on 4 vCPUs, summing to 31 s.", "Our DFT code, DD-RSH-CAM single point of the perfect supercell for the step to the valence-band top (54 atoms, 1 k-point): 18 s on 16 vCPUs (Intel Xeon).", "Our DFT code, DD-RSH-CAM single point with band edges for the step to the valence-band top (18 atoms, 54 k-points): 36 s on 16 vCPUs (Intel Xeon).", "Its runs, timed or not, include those on the perfect crystal, and the semilocal search for the defect's structures."]}}